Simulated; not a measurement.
{"material": "La(111) on Ti₂N(101) (anti-rutile structure)", "family": "metal films on conducting carbides and nitrides", "design": {"metal": "La(111)", "substrate": "Ti2N(101)"}, "interface": "La(111) on Ti₂N(101) (anti-rutile structure)", "metal_structure": "fcc", "model": "A clean film on a clean face, at 0 K. It is strained to a common cell with at least six of its atoms to a layer, and never to a smaller one or a multiple of that, even where the two lattices match, so it usually meets the face at many different sites. The work of adhesion is the work to part them, or twice the metal's surface energy if that is less. The contact angle follows from it by the Young–Dupré equation.", "method": "r²SCAN+rVV10 with PAW at 450 eV, in the DFT code. The learned potential PET-MAD searched for the face's reconstruction and the film's placing, and DFT relaxed the lowest that it found, with the ceramic's lower half held and the film's outer layers rigid. There is no dipole correction. Each material's crystal and surface energy, and an insulator's band edges, were calculated once beforehand, and aren't among this design's timed runs.", "check_against_measurements": {"summary": "The work of adhesion was compared with published wetting, mostly read at second hand (Samsonov 1980, Xiao 1996, Nicholas 1998, Frage 2002, and others). Nearly all is of liquid drops, whose works were divided by 0.78, the median ratio of the liquids' measured tensions to the calculated surface energies. Only six pairs on these crystals were scored, too few for a verdict. Changes between Ag, Cu, Co and Ni on TiN were 0.89 J/m² off, against 1.68 for predicting none. The one change of substrate was 2.7 J/m² off, against a single doubtful angle for Co on ZrN, so the least change is supported only for a change of metal. On TiN and TiC, Ag, Cu, Co and Sn came out 0.5 to 1.2 J/m² too high. Pairs that reacted in the laboratory or were disputed were left out, though some are allowed here, such as Co on TiC. The angle was not scored, and the height is unchecked. Those six are all on the rock salt structure. Two that were found later, Cu on Mo₂C and Ag on Ti₂SnC, were missed by 0.1 and 0.2 J/m². The second was calculated to wet fully, so its value is just twice silver's surface energy. The other structures are unchecked, as are films of Sb, Bi and compounds.", "properties": {"work of adhesion": {"bar": "missed, with an error in a change of 1.30 J/m² where at most 0.45 was allowed, on 4 independent changes where 8 were needed", "least_change_taken_as_resolved": "1.5 J/m²"}}}, "caution": "Some of these results are doubtful; see the notes after them.", "work_of_adhesion_J_per_m2": 1.7, "work_to_part_J_per_m2": 2.49, "work_to_part_before_sides_relax_J_per_m2": 3.04, "work_to_part_by_PET_MAD_J_per_m2": 2.18, "contact_angle_degrees": 0, "metal_surface_energy_J_per_m2": 0.85, "ceramic_surface_energy_mean_of_both_faces_J_per_m2": 2.99, "first_layer_above_highest_ceramic_atom_angstrom": 2.1, "first_layer_to_nearest_ceramic_atom": {"La–Ti": {"least_angstrom": 2.87, "mean_angstrom": 3.08}, "La–N": {"least_angstrom": 2.59, "mean_angstrom": 2.96}}, "in_the_top_angstrom_of_a_cell_of_the_bare_face": "2 Ti and 2 N", "area_angstrom2": 113.8, "film_principal_strains": [0.0412, 0.0251], "angle_as_laid_between_film_shortest_in_plane_bond_and_face_shortest_repeat_degrees": 30.4, "k_mesh": [3, 3, 1], "crystals": ["Ti₂N is indexed in P42/mnm, with a = 4.925 Å, c = 3.019 Å, as DFT relaxed it. It started from the Crystallography Open Database's entry 1100031, which PET-MAD relaxed first."], "structure_relaxed_by_PET_MAD": {"cell_angstrom": [[-5.776, 9.85, 0.0], [-5.776, -9.85, 0.0], [0.0, 0.0, 30.854]], "elements": ["Ti", "Ti", "Ti", "Ti", "Ti", "Ti", "Ti", "Ti", "N", "N", "N", "N", "N", "N", "N", "N", "Ti", "Ti", "Ti", "Ti", "Ti", "Ti", "Ti", "Ti", "Ti", "Ti", "Ti", "Ti", "Ti", "Ti", "Ti", "Ti", "N", "N", "N", "N", "N", "N", "N", "N", "Ti", "Ti", "Ti", "Ti", "Ti", "Ti", "Ti", "Ti", "Ti", "Ti", "Ti", "Ti", "Ti", "Ti", "Ti", "Ti", "N", "N", "N", "N", "N", "N", "N", "N", "Ti", "Ti", "Ti", "Ti", "Ti", "Ti", "Ti", "Ti", "Ti", "Ti", "Ti", "Ti", "Ti", "Ti", "Ti", "Ti", "N", "N", "N", "N", "N", "N", "N", "N", "Ti", "Ti", "Ti", "Ti", "Ti", "Ti", "Ti", "Ti", "La", "La", "La", "La", "La", "La", "La", "La", "La", "La", "La", "La", "La", "La", "La", "La", "La", "La", "La", "La", "La", "La", "La", "La", "La", "La", "La", "La", "La", "La", "La", "La", "La", "La", "La", "La"], "positions_angstrom": [[-10.02, -1.518, 5.503], [-4.244, 3.407, 5.503], [-4.244, -6.443, 5.503], [-4.244, -1.518, 5.503], [-7.138, -0.95, 5.5], [-7.138, -5.875, 5.5], [-7.138, 3.975, 5.5], [-1.361, -0.95, 5.5], [-5.99, -2.518, 5.941], [-5.99, -7.443, 5.941], [-5.99, 2.407, 5.941], [-5.99, 7.332, 5.941], [-3.103, 4.981, 5.941], [-3.103, 0.056, 5.941], [-8.88, 0.056, 5.941], [-3.103, -4.868, 5.941], [-7.734, -3.369, 6.743], [-1.957, 1.556, 6.743], [-7.734, 1.556, 6.743], [-7.734, 6.48, 6.743], [-4.846, 5.831, 6.745], [-4.846, 0.906, 6.745], [-10.623, 0.906, 6.745], [-4.846, -4.019, 6.745], [-5.91, -1.486, 7.863], [-5.91, -6.412, 7.863], [-5.91, 3.438, 7.863], [-5.91, 8.363, 7.863], [-8.798, -0.977, 7.863], [-3.022, 3.948, 7.863], [-8.798, 3.948, 7.863], [-3.022, -0.977, 7.863], [-7.61, -2.47, 8.602], [-1.834, 2.455, 8.602], [-7.61, 2.455, 8.602], [-1.834, -2.47, 8.602], [-4.722, 4.932, 8.602], [-4.722, 0.007, 8.602], [-10.498, 0.007, 8.602], [-4.722, -4.918, 8.602], [-9.263, -3.463, 9.362], [-3.486, 1.462, 9.362], [-9.263, 1.462, 9.362], [-3.486, -3.463, 9.362], [-6.374, -3.924, 9.362], [-0.598, 1.001, 9.362], [-6.374, 1.001, 9.362], [-6.374, 5.926, 9.362], [-7.524, -1.471, 10.424], [-7.524, -6.395, 10.426], [-7.532, 3.44, 10.422], [-1.761, -1.466, 10.402], [-10.425, -0.998, 10.412], [-4.642, 3.94, 10.425], [-4.636, -5.919, 10.428], [-4.646, -0.98, 10.414], [-9.184, -2.45, 11.178], [-3.406, 2.488, 11.191], [-9.182, 2.452, 11.192], [-3.413, -2.459, 11.149], [-6.287, -4.941, 11.195], [-0.529, 0.0, 11.155], [-6.288, 0.001, 11.191], [-6.303, 4.915, 11.172], [-5.089, 6.408, 11.93], [-5.08, 1.507, 11.952], [-5.076, -8.391, 11.943], [-5.095, -3.423, 11.917], [-7.963, -3.939, 11.93], [-2.202, 0.99, 11.924], [-7.96, 0.967, 11.964], [-7.99, 5.884, 11.905], [-9.123, -1.508, 13.036], [-3.298, 3.441, 13.053], [-9.077, 3.33, 13.072], [-3.294, -1.526, 12.959], [-6.147, -0.904, 13.057], [-6.168, -5.86, 13.079], [-6.216, 3.994, 13.029], [-6.237, 8.898, 12.968], [-5.09, 7.436, 13.798], [-5.018, 2.542, 13.824], [-5.026, -7.418, 13.809], [-4.951, -2.391, 13.805], [-7.886, -4.912, 13.8], [-2.162, -0.079, 13.829], [-7.87, -0.074, 13.837], [-7.955, 4.872, 13.763], [-6.638, -3.365, 14.313], [-0.939, 1.445, 14.368], [-6.697, 1.526, 14.398], [-6.771, 6.419, 14.312], [-3.756, 5.986, 14.382], [-3.808, 0.991, 14.37], [-9.553, 0.906, 14.396], [-3.912, -4.08, 14.31], [-13.565, -5.458, 16.384], [-10.47, 2.865, 16.454], [-18.08, 1.206, 17.379], [-11.206, -1.366, 16.16], [-13.574, 8.444, 16.157], [-15.42, -1.629, 16.116], [-16.359, 3.736, 16.162], [-13.258, 4.385, 16.356], [-13.795, 1.302, 17.371], [-16.303, -3.908, 18.796], [-12.212, 2.998, 19.752], [-14.161, -6.87, 19.805], [-14.252, -0.73, 19.69], [-10.176, -0.209, 19.159], [-17.984, -0.812, 19.765], [-12.296, -3.478, 19.083], [-14.555, 6.247, 19.252], [-16.113, 2.996, 19.645], [-12.304, 5.24, 22.334], [-14.229, 1.957, 22.334], [-10.378, 1.957, 22.334], [-16.155, -1.326, 22.334], [-12.304, -1.326, 22.334], [-8.453, -1.326, 22.334], [-14.229, -4.61, 22.334], [-10.378, -4.61, 22.334], [-12.304, -7.893, 22.334], [-14.229, -6.799, 25.354], [-10.378, -0.232, 25.354], [-18.08, -0.232, 25.354], [-12.304, -3.515, 25.354], [-14.229, 6.334, 25.354], [-16.155, -3.515, 25.354], [-16.155, 3.051, 25.354], [-12.304, 3.051, 25.354], [-14.229, -0.232, 25.354]]}, "structure_relaxed_by_DFT": {"cell_angstrom": [[-5.776, 9.85, 0.0], [-5.776, -9.85, 0.0], [0.0, 0.0, 30.854]], "elements": ["Ti", "Ti", "Ti", "Ti", "Ti", "Ti", "Ti", "Ti", "N", "N", "N", "N", "N", "N", "N", "N", "Ti", "Ti", "Ti", "Ti", "Ti", "Ti", "Ti", "Ti", "Ti", "Ti", "Ti", "Ti", "Ti", "Ti", "Ti", "Ti", "N", "N", "N", "N", "N", "N", "N", "N", "Ti", "Ti", "Ti", "Ti", "Ti", "Ti", "Ti", "Ti", "Ti", "Ti", "Ti", "Ti", "Ti", "Ti", "Ti", "Ti", "N", "N", "N", "N", "N", "N", "N", "N", "Ti", "Ti", "Ti", "Ti", "Ti", "Ti", "Ti", "Ti", "Ti", "Ti", "Ti", "Ti", "Ti", "Ti", "Ti", "Ti", "N", "N", "N", "N", "N", "N", "N", "N", "Ti", "Ti", "Ti", "Ti", "Ti", "Ti", "Ti", "Ti", "La", "La", "La", "La", "La", "La", "La", "La", "La", "La", "La", "La", "La", "La", "La", "La", "La", "La", "La", "La", "La", "La", "La", "La", "La", "La", "La", "La", "La", "La", "La", "La", "La", "La", "La", "La"], "positions_angstrom": [[-10.02, -1.518, 5.503], [-4.244, 3.407, 5.503], [-4.244, -6.443, 5.503], [-4.244, -1.518, 5.503], [-7.138, -0.95, 5.5], [-7.138, -5.875, 5.5], [-7.138, 3.975, 5.5], [-1.361, -0.95, 5.5], [-5.99, -2.518, 5.941], [-5.99, -7.443, 5.941], [-5.99, 2.407, 5.941], [-5.99, 7.332, 5.941], [-3.103, 4.981, 5.941], [-3.103, 0.056, 5.941], [-8.88, 0.056, 5.941], [-3.103, -4.868, 5.941], [-7.734, -3.369, 6.743], [-1.957, 1.556, 6.743], [-7.734, 1.556, 6.743], [-7.734, 6.48, 6.743], [-4.846, 5.831, 6.745], [-4.846, 0.906, 6.745], [-10.623, 0.906, 6.745], [-4.846, -4.019, 6.745], [-5.91, -1.486, 7.863], [-5.91, -6.412, 7.863], [-5.91, 3.438, 7.863], [-5.91, 8.363, 7.863], [-8.798, -0.977, 7.863], [-3.022, 3.948, 7.863], [-8.798, 3.948, 7.863], [-3.022, -0.977, 7.863], [-7.61, -2.47, 8.602], [-1.834, 2.455, 8.602], [-7.61, 2.455, 8.602], [-1.834, -2.47, 8.602], [-4.722, 4.932, 8.602], [-4.722, 0.007, 8.602], [-10.498, 0.007, 8.602], [-4.722, -4.918, 8.602], [-9.263, -3.463, 9.362], [-3.486, 1.462, 9.362], [-9.263, 1.462, 9.362], [-3.486, -3.463, 9.362], [-6.374, -3.924, 9.362], [-0.598, 1.001, 9.362], [-6.374, 1.001, 9.362], [-6.374, 5.926, 9.362], [-7.537, -1.473, 10.424], [-7.532, -6.403, 10.426], [-7.535, 3.443, 10.421], [-1.761, -1.473, 10.412], [-10.424, -0.994, 10.422], [-4.644, 3.934, 10.424], [-4.642, -5.915, 10.423], [-4.654, -0.984, 10.411], [-9.201, -2.457, 11.184], [-3.415, 2.472, 11.192], [-9.194, 2.456, 11.181], [-3.416, -2.467, 11.148], [-6.3, -4.938, 11.179], [-0.535, 0.001, 11.16], [-6.302, -0.003, 11.181], [-6.305, 4.911, 11.177], [-5.101, 6.407, 11.926], [-5.098, 1.494, 11.933], [-5.107, -8.365, 11.914], [-5.098, -3.437, 11.89], [-7.983, -3.946, 11.9], [-2.212, 0.978, 11.902], [-7.982, 0.969, 11.932], [-7.998, 5.879, 11.897], [-9.13, -1.516, 13.04], [-3.305, 3.424, 13.051], [-9.116, 3.356, 13.05], [-3.299, -1.531, 12.958], [-6.172, -0.916, 13.039], [-6.192, -5.852, 13.05], [-6.222, 3.976, 13.034], [-6.252, 8.89, 12.974], [-5.083, 7.423, 13.798], [-5.013, 2.51, 13.8], [-5.064, -7.411, 13.782], [-4.963, -2.409, 13.778], [-7.907, -4.91, 13.765], [-2.151, -0.075, 13.826], [-7.886, -0.049, 13.807], [-7.961, 4.867, 13.744], [-6.679, -3.35, 14.254], [-0.991, 1.48, 14.374], [-6.7, 1.505, 14.388], [-6.743, 6.382, 14.3], [-3.771, 5.962, 14.402], [-3.827, 0.955, 14.344], [-9.586, 0.932, 14.343], [-3.903, -4.045, 14.308], [-13.572, -5.627, 16.249], [-10.415, 2.705, 16.448], [-17.95, 1.175, 17.531], [-11.334, -1.316, 16.144], [-13.61, 8.566, 16.126], [-15.438, -1.526, 16.075], [-16.218, 3.59, 16.138], [-13.051, 4.517, 16.282], [-13.98, 1.41, 17.526], [-16.215, -3.957, 18.846], [-12.172, 2.929, 19.752], [-14.165, -7.054, 19.849], [-14.282, -0.852, 19.761], [-10.149, -0.172, 19.257], [-18.022, -1.061, 19.796], [-12.273, -3.646, 19.016], [-14.695, 6.217, 19.049], [-16.085, 2.934, 19.912], [-12.306, 5.343, 22.535], [-14.232, 2.06, 22.535], [-10.381, 2.06, 22.535], [-16.157, -1.223, 22.535], [-12.306, -1.223, 22.535], [-8.455, -1.223, 22.535], [-14.232, -4.507, 22.535], [-10.381, -4.507, 22.535], [-12.306, -7.79, 22.535], [-14.232, -6.695, 25.555], [-10.381, -0.129, 25.555], [-18.083, -0.129, 25.555], [-12.306, -3.412, 25.555], [-14.232, 6.438, 25.555], [-16.157, -3.412, 25.555], [-16.157, 3.154, 25.555], [-12.306, 3.154, 25.555], [-14.232, -0.129, 25.555]]}, "work_of_adhesion_is_capped": "The calculated work to part is larger than the metal's own work of cohesion, so the work of adhesion is the latter. The work to part is the interface's, and a margin of under about 0.1 J/m² doesn't settle which would break first.", "notes_on_the_results": {"known_limit": "The work to part is the strained film's, while the metal's surface energy is the unstrained one. The contact angle, the cap on the work of adhesion and any interface energy therefore mix the two, and may be biased where the strain changes the film's area by over 5%, as it does in this cell. The size of that bias wasn't calculated. ", "warnings": ["The first layer's atoms have moved sideways against one another by 0.8 Å in rms, so that layer has turned or rearranged under the rest of the film, and the results are for that structure. In PET-MAD this placing takes 2.18 J/m² to part, against a median of 2.10 for all 16."]}, "run_times": ["search of a film's placings with PET-MAD (132 atoms): 105 s on 16 vCPUs (AMD EPYC).", "r²SCAN+rVV10 relaxation of a slab, 5 runs (36 to 132 atoms): 62 to 1,724 s each on 16 vCPUs (Intel Xeon)."]}